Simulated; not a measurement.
{"material": "amorphous C₈₃H₁₇ at 1.898 g/cm³", "family": "covalent amorphous films", "design": {"base": "C", "second": "H", "second_percent": 17, "third": null, "third_percent": 0, "fourth": null, "fourth_percent": 0, "packing": 61}, "nominal_atomic_percent": {"C": 83.0, "H": 17.0}, "method": "One cell of this glass, which learned potentials quenched from the melt and DFT then relaxed. One cell's values scatter about the glass's. Springs hindered gas molecules from forming while it was hot, and where there is Si they also hinder any O from bonding to C or H. The density is an input. So fast a quench leaves far more dangling bonds than a real film has, and the composition may really crystallise or unmix. VASP then calculated the cells in r²SCAN+rVV10 at one k-point, without spin. A cell counts as relaxed if no force is over 0.15 eV/Å. A learned potential proposes how the ions follow a strain or a field, and directions in which it slides are pinned. That can leave one cell's modulus a fifth too high. The moduli are Voigt's averages, an upper bound. Neighbours are counted within 0.4 Å of the sum of their covalent radii but not across four-membered rings, and their means are over the atoms other than hydrogen. The mean bond length averages each kind of bond's median, and leaves out bonds to hydrogen. The formation energy is from the elements' crystals and molecules, whose runs had their own cutoff and k-meshes, with no correction. The electrons' responses are plain r²SCAN's. The spectrum is of independent electrons on a finer mesh, with the empty bands raised by HSE06's shift. The index is at 633 nm, from ε∞ in a finite field, with that spectrum's dispersion. A defect's absorption can pull a cell's index below √ε∞.", "check_against_measurements": {"summary": "Against measurements on deposited films, at their measured densities, this method's mean error, and its root-mean-square error in a change, were: Young's modulus 15% high and 31% (9 cases, and 4 with no value); index 31% high and 76% (10 cases, and 7 with no value); dielectric constant κ 4% low and 23% (13 cases, and 1 with no value). Over amorphous materials of all sorts, they were 1% high and 2% for 50 bond lengths, and 1% high and 13% for 53 coordination numbers. The index did no better than predicting no change. No formation energy or thermal conductivity was compared.", "properties": {"Young's modulus": {"bar": "missed, with an error in a change of 31%, against a bar of 22% and 143% for predicting no change", "least_change_taken_as_resolved": "37%"}, "dielectric constant κ": {"bar": "missed, with an error in a change of 23%, against a bar of 15% and 40% for predicting no change", "least_change_taken_as_resolved": "27%"}, "mean bond length": {"bar": "missed, with an error in a change of 2.7% among films, against a bar of 2% and 22% for predicting no change", "least_change_taken_as_resolved": "4%"}, "mean coordination number": {"bar": "missed, with an error in a change of 13% (15% among films), against a bar of 10% and 69% for predicting no change", "least_change_taken_as_resolved": "17%"}}, "failed": {"refractive index": "an error in a change of 76%, against a bar of 3.5% and 18% for predicting no change"}}, "atoms_in_the_cell": {"C": 97, "H": 20}, "density_g_per_cm3": 1.898, "youngs_modulus_gpa": 152.298, "mean_coordination": 3.031, "mean_bond_length_angstrom": 1.431, "formation_energy_ev_per_atom": 0.396, "pressure_gpa": 0.362, "bulk_modulus_gpa": 106.697, "shear_modulus_gpa": 60.335, "hse06_gap_between_levels_at_gamma_ev": 0.378, "failures": ["It gave no response to a field. Its ε∞ was very uneven or far too large, as a level in the gap can make it, and is left out."], "structure_from_the_learned_potential": {"cubic_cell_side_angstrom": 10.122, "positions_angstrom": {"C": [[7.357, 7.324, 9.885], [6.524, 1.956, 8.164], [2.015, 1.619, 2.084], [2.832, 9.918, 8.987], [6.308, 5.585, 3.839], [7.433, 6.453, 8.787], [9.652, 8.165, 9.418], [6.282, 1.445, 4.459], [4.289, 5.813, 5.352], [4.833, 1.32, 6.222], [2.948, 6.282, 5.667], [3.227, 2.216, 9.574], [7.691, 6.154, 3.471], [7.459, 4.124, 2.479], [4.638, 8.414, 7.73], [7.462, 3.945, 1.131], [6.627, 0.228, 2.331], [0.296, 0.731, 4.97], [9.811, 3.014, 0.948], [4.102, 0.292, 2.01], [6.073, 7.51, 0.376], [6.198, 4.43, 3.109], [0.637, 9.854, 0.776], [5.443, 0.582, 1.479], [2.082, 2.895, 8.75], [1.689, 0.737, 0.871], [5.046, 6.233, 4.228], [8.61, 3.506, 0.34], [8.864, 2.455, 7.041], [0.633, 9.014, 9.734], [8.392, 1.913, 5.864], [6.066, 8.198, 1.588], [6.41, 5.507, 8.48], [3.786, 9.131, 2.353], [1.749, 3.145, 3.942], [2.634, 8.654, 3.114], [8.425, 8.999, 1.22], [0.536, 0.006, 3.812], [2.224, 4.24, 8.445], [4.954, 5.097, 6.445], [9.567, 9.761, 1.617], [3.355, 6.256, 8.14], [8.537, 0.873, 3.641], [4.895, 1.383, 4.731], [8.805, 7.408, 5.405], [3.936, 9.723, 7.936], [6.417, 7.044, 6.59], [0.11, 2.997, 7.3], [1.333, 2.739, 2.672], [9.529, 7.607, 8.124], [6.368, 0.829, 9.179], [2.489, 6.019, 7.032], [4.424, 7.175, 3.361], [1.708, 9.067, 8.793], [8.494, 8.114, 0.13], [4.805, 7.105, 9.897], [2.785, 2.566, 4.63], [1.42, 8.976, 3.809], [4.115, 0.55, 7.026], [5.831, 0.883, 0.254], [6.126, 1.706, 6.759], [4.269, 7.28, 8.61], [0.487, 4.255, 6.796], [1.612, 4.875, 7.349], [9.152, 1.312, 4.858], [7.147, 0.994, 3.374], [4.835, 8.137, 2.402], [6.975, 1.745, 5.707], [5.0, 3.87, 2.572], [7.144, 9.105, 1.865], [3.083, 7.472, 3.667], [2.68, 0.826, 9.95], [1.146, 7.942, 4.772], [6.179, 3.993, 0.501], [4.289, 4.446, 9.528], [1.516, 8.57, 7.508], [9.555, 0.196, 2.915], [3.658, 1.676, 3.985], [3.822, 3.396, 0.379], [8.533, 4.76, 3.265], [5.711, 4.668, 9.483], [0.257, 3.5, 2.059], [8.547, 7.142, 4.083], [8.354, 3.11, 9.245], [5.694, 8.23, 6.809], [0.956, 2.294, 8.184], [9.887, 4.849, 2.577], [0.33, 7.972, 7.106], [3.262, 1.29, 2.67], [8.354, 6.914, 7.767], [3.292, 5.061, 8.876], [0.041, 7.811, 5.737], [5.036, 3.513, 1.264], [5.939, 5.735, 7.126], [2.283, 7.051, 4.733], [7.957, 2.535, 8.141], [7.88, 7.058, 6.461]], "H": [[9.302, 7.516, 3.399], [6.745, 9.976, 8.87], [9.991, 4.752, 6.058], [4.069, 3.911, 3.114], [0.677, 1.28, 8.433], [1.202, 3.931, 4.437], [0.495, 5.33, 3.226], [4.518, 4.189, 6.847], [9.784, 5.498, 1.7], [5.91, 2.77, 8.542], [4.142, 6.6, 0.471], [2.961, 3.781, 0.929], [2.237, 8.806, 6.744], [0.924, 0.745, 5.845], [4.007, 2.017, 8.841], [0.117, 2.149, 0.476], [7.586, 6.47, 2.426], [6.084, 9.121, 6.326], [8.622, 4.316, 4.26], [2.991, 2.892, 5.639]]}}, "structure_relaxed_by_dft": {"cubic_cell_side_angstrom": 10.122, "positions_angstrom": {"C": [[7.421, 7.246, 9.935], [6.552, 1.934, 8.14], [2.014, 1.617, 2.09], [2.843, 9.918, 8.969], [6.309, 5.596, 3.842], [7.491, 6.37, 8.836], [9.712, 8.075, 9.471], [6.28, 1.501, 4.413], [4.318, 5.857, 5.369], [4.846, 1.331, 6.2], [2.967, 6.334, 5.681], [3.197, 2.234, 9.565], [7.689, 6.168, 3.483], [7.442, 4.135, 2.492], [4.673, 8.431, 7.695], [7.445, 3.93, 1.14], [6.629, 0.264, 2.291], [0.288, 0.769, 4.965], [9.725, 2.874, 1.042], [4.087, 0.279, 2.019], [6.13, 7.474, 0.388], [6.186, 4.429, 3.131], [0.67, 9.814, 0.794], [5.429, 0.589, 1.457], [2.033, 2.947, 8.777], [1.701, 0.717, 0.871], [5.048, 6.246, 4.23], [8.559, 3.385, 0.396], [8.846, 2.558, 6.986], [0.676, 8.95, 9.763], [8.383, 2.01, 5.809], [6.077, 8.203, 1.573], [6.452, 5.46, 8.509], [3.765, 9.112, 2.334], [1.756, 3.166, 3.944], [2.613, 8.634, 3.081], [8.441, 8.98, 1.23], [0.546, 0.031, 3.823], [2.197, 4.301, 8.481], [4.973, 5.139, 6.477], [9.597, 9.738, 1.634], [3.365, 6.301, 8.174], [8.535, 0.901, 3.631], [4.896, 1.41, 4.708], [8.809, 7.47, 5.441], [3.925, 9.746, 7.894], [6.459, 7.045, 6.593], [0.086, 3.087, 7.278], [1.336, 2.741, 2.677], [9.571, 7.52, 8.162], [6.316, 0.793, 9.128], [2.507, 6.081, 7.05], [4.423, 7.164, 3.333], [1.748, 9.022, 8.812], [8.551, 8.038, 0.187], [4.853, 7.095, 9.88], [2.783, 2.576, 4.64], [1.427, 8.994, 3.83], [4.084, 0.555, 6.962], [5.769, 0.835, 0.201], [6.138, 1.718, 6.731], [4.299, 7.313, 8.614], [0.506, 4.324, 6.768], [1.625, 4.936, 7.358], [9.145, 1.38, 4.819], [7.143, 1.01, 3.35], [4.835, 8.127, 2.376], [6.968, 1.815, 5.665], [4.979, 3.853, 2.599], [7.149, 9.133, 1.827], [3.057, 7.445, 3.62], [2.681, 0.833, 9.936], [1.161, 7.997, 4.795], [6.152, 3.973, 0.517], [4.275, 4.46, 9.546], [1.568, 8.486, 7.533], [9.576, 0.192, 2.919], [3.654, 1.683, 3.986], [3.788, 3.392, 0.383], [8.525, 4.768, 3.27], [5.709, 4.637, 9.494], [0.218, 3.453, 2.087], [8.535, 7.174, 4.121], [8.398, 3.039, 9.256], [5.688, 8.243, 6.743], [0.906, 2.367, 8.199], [9.874, 4.829, 2.556], [0.347, 7.94, 7.13], [3.252, 1.287, 2.677], [8.404, 6.817, 7.805], [3.272, 5.118, 8.936], [0.04, 7.867, 5.766], [5.004, 3.507, 1.29], [5.979, 5.75, 7.168], [2.282, 7.067, 4.739], [7.979, 2.527, 8.121], [7.904, 7.068, 6.502]], "H": [[9.318, 7.494, 3.435], [6.556, 9.916, 8.751], [10.048, 4.821, 5.996], [4.057, 3.888, 3.159], [0.617, 1.345, 8.428], [1.208, 3.96, 4.429], [0.501, 5.318, 3.184], [4.518, 4.232, 6.87], [9.764, 5.457, 1.661], [5.934, 2.758, 8.505], [4.221, 6.51, 0.425], [2.932, 3.787, 0.932], [2.263, 8.758, 6.753], [0.894, 0.778, 5.861], [3.956, 2.062, 8.795], [0.026, 1.99, 0.588], [7.594, 6.5, 2.436], [6.036, 9.115, 6.187], [8.619, 4.323, 4.269], [2.994, 2.9, 5.653]]}}, "run_times": ["melt and quenches on learned NEPs in LAMMPS, and an anneal on PET-MAD-S 1.6, 6 runs (110 to 117 atoms): 6,077 to 9,390 s each on 4 vCPUs (AMD EPYC).", "r²SCAN+rVV10 relaxation in VASP, 5 runs (116 to 117 atoms): 259 to 521 s each on 16 vCPUs (AMD EPYC).", "r²SCAN response to a field in VASP, with no result, 3 runs: 37 to 4,838 s each on 16 vCPUs (AMD EPYC, Intel Xeon).", "r²SCAN+rVV10 elastic constants in VASP, 5 runs (116 to 117 atoms): 586 to 855 s each on 16 vCPUs (AMD EPYC).", "HSE06 levels in VASP, 4 runs (116 to 117 atoms): 53 to 772 s each on 16 vCPUs (AMD EPYC, Intel Xeon).", "r²SCAN optical spectrum in VASP, 4 runs (116 to 117 atoms): 353 to 602 s each on 16 vCPUs (AMD EPYC).", "r²SCAN response to a field in VASP (117 atoms): 3,220 s on 16 vCPUs (AMD EPYC).", "a step, with no result: 9,047 s on 16 vCPUs (AMD EPYC).", "r²SCAN+rVV10 force constants in VASP (117 atoms): 616 s on 16 vCPUs (AMD EPYC)."]}